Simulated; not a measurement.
{"formula": "SrPdPt2Ga2", "space_group": "P-3m1", "property": "plasma frequency and Fermi velocity", "method": {"name": "r²SCAN", "program": "The DFT code and BoltzTraP2 26.3.1", "known_error": "In our tests on 28 metals, its plasma frequencies missed the measured ones by 13% in the median and were mostly too high, most of all in the magnets Fe and FeSn, at 1.7 and 2.6 times the measured."}, "notes": ["BoltzTraP2 interpolated the bands from 558 irreducible k-points. The sums over the Fermi surface are at 300 K, without spin–orbit coupling. The plasma frequency is Drude's, unscreened. All electrons are taken to have one mean free path λ, which isn't calculated. Correlations that make electrons heavier are left out."], "values": {"plasma_frequency_eV": 5.72, "rms_fermi_velocity_1e5_m_per_s": 7.76, "resistivity_times_mean_free_path_1e-16_ohm_m2": 12.4, "lowest_plasma_frequency_eV": 3.98, "highest_plasma_frequency_eV": 6.42, "resistivity_times_mean_free_path_along_best_axis_1e-16_ohm_m2": 10.2, "resistivity_times_mean_free_path_along_worst_axis_1e-16_ohm_m2": 22.2}, "structure": {"cell": {"a": 4.33, "c": 7.11}, "sites": [["Sr", "1a", 0, 0, 0], ["Pd", "1b", 0, 0, 0.5], ["Pt", "2d", "1/3", "2/3", 0.3056], ["Ga", "2d", "1/3", "2/3", 0.6726]], "relaxed_in": "r²SCAN", "starting_structure": "a calculated one from the Alexandria database"}, "ground_state": {"method": "r²SCAN", "program": "dft", "energy_above_hull_meV_per_atom": 48, "magnetic_order": "none"}, "notes_on_the_results": {"notes": ["The plasma frequency is 6.42 eV in the ab plane and 3.98 along c, with a root mean square of 5.72. On their own k-mesh, these sums have 0.40 states per eV and atom at the Fermi level.", "The resistivity times λ is 10.2 × 10⁻¹⁶ Ω m² in the ab plane and 22.2 along c, with a harmonic mean of 12.4."]}, "run_times": {"this_property": ["r²SCAN single point with band energies, 2 runs (6 atoms, 450 k-points): 13 s (bands at 94 k-points) and 29 s (bands at 238 k-points) on 4 vCPUs (AMD EPYC).", "r²SCAN single point with band energies, 3 runs (6 atoms, 450 k-points): from 11 s to 15 s (both of those: bands at 320 k-points) on 16 vCPUs (AMD EPYC), summing to 38 s.", "BoltzTraP2, band interpolation and Boltzmann transport, 3 runs (6 atoms, 4 bands): from 9 s (238 irreducible k-points) to 11 s (558 irreducible k-points) on 4 vCPUs (AMD EPYC), summing to 30 s.", "Together these used 15 vCPU-minutes."]}}